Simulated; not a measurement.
{"formula": "YSeF", "space_group": "P2_1/m", "property": "point defect", "of": {"defect": "Fe on Y's site", "site": ["Y", "2e", 0.5443, 0.25, 0.3726]}, "method": {"name": "r²SCAN supercell at one k-point, searched from several starting structures in PBEsol, corrected for its size, and set against HSE06's band edges", "program": "VASP 6.6.1, with our DFT code for the band edges and the permittivity, and pydefect 0.10.1 for the correction", "known_error": "Twenty-nine levels of Ti to Cu, nearly all in tetrahedral semiconductors, were 0.2 eV from measured ones on average, but both in gaps of over 3.5 eV were 0.8 too high; formation energies were 0.5 eV off for Schottky and Frenkel pairs, nearly all in halides, and a like calculation of neutral oxygen vacancies was 0.8 eV off."}, "notes": ["Only the nearest neighbours are listed, so longer bonds may be left out.", "The remaining notes are on the crystal's structure and ground state.", "The gap in r²SCAN is typically 20 to 30% too narrow, by our tests."], "caution": "Some of these results are doubtful; see the notes after them.", "structure": {"cell": {"a": 9.982, "b": 4.086, "c": 13.033, "beta": 104.73}, "sites": [["Y", "2e", 0.0389, 0.25, 0.3799], ["Y", "2e", 0.377, 0.25, 0.8864], ["Y", "2e", 0.5443, 0.25, 0.3726], ["Y", "2e", 0.8831, 0.25, 0.8609], ["Se", "2e", 0.1602, 0.25, 0.9885], ["Se", "2e", 0.3289, 0.25, 0.4819], ["Se", "2e", 0.5868, 0.25, 0.7708], ["Se", "2e", 0.7579, 0.25, 0.2642], ["F", "2e", 0.0859, 0.25, 0.2062], ["F", "2e", 0.5503, 0.25, 0.0444], ["F", "2e", 0.9128, 0.25, 0.6935], ["F", "2e", 1.0189, 0.25, 0.5501]], "relaxed_in": "r²SCAN", "starting_structure": "a calculated one from the Materials Project"}, "values": {"stable_charges": null, "transition_levels": null, "formation_energy_with_fermi_level_at_valence_band_top_eV": null, "formation_energy_with_fermi_level_in_mid_gap_eV": null}, "ground_state": {"method": "r²SCAN", "program": "our DFT code", "energy_above_hull_meV_per_atom": 12, "magnetic_order": "none"}, "notes_on_the_results": {"notes": ["Charges from +3 to −3 were calculated, in a supercell of 72 atoms whose images lie 10.0 Å apart. There, at one mean-value k-point, away from Γ, VASP relaxed 41 defect structures with PBEsol, and then, with r²SCAN, the best at each charge that the defect held. A relaxation stops, often at its first step in the second functional, once it is predicted to gain under 4 meV more in the first or 8 meV in the second, and that gain is counted. One that runs out of steps may have up to 50 meV left. The size correction (after Kumagai and Oba) uses a static permittivity of 12.8 to 13.7 by axis. Of three sites it is on the one that is lowest at a charge of −1, by 1.35 and 2.85 eV in PBEsol. Its other charges were started only there, and on another site its levels may differ. Of the four sites that Y has, only three were calculated.", "The band edges are HSE06's, by our DFT code, 3.1 eV apart. Aligned by the mean electrostatic potential, HSE06's valence-band top lies 0.29 eV below r²SCAN's, and its conduction-band bottom 0.19 eV above r²SCAN's, whose gap is 2.58 eV with the supercell's settings. Unless it is said below, a deep level stays put while those edges move, so its depth changes by that edge's shift.", "The defect's levels aren't settled, since at a charge of +3 and +1 a run didn't finish or didn't settle.", "The study goes on without counting those runs of the defect, so none of the numbers below is settled. As the Fermi level rises through the gap, the defect's charge goes from +1 to 0, then −1, then −2. (+1/0) lies 0.07 eV above the valence-band top and 2.98 eV below the conduction-band bottom. (0/−1) lies 1.34 eV above the valence-band top and 1.71 eV below the conduction-band bottom. (−1/−2) lies 2.96 eV above the valence-band top and 0.10 eV below the conduction-band bottom.", "At a charge of −1, with four unpaired electrons and 93% of the atoms' spin on one Fe, it has 6 Se at 2.72 to 2.80 Å, where Y had 6 Se at 2.85 Å. At a charge of −2, with three unpaired electrons and 94% of the atoms' spin on one Fe, it has 4 Se at 2.50 to 2.87 Å, where Y had 6 Se at 2.85 Å (of which 2 Se are now 3.33 to 3.46 Å away), and lies 0.7 Å off the site. At a charge of 0, with five unpaired electrons and 85% of the atoms' spin on one Fe, it has 6 Se at 2.63 to 2.74 Å, where Y had 6 Se at 2.85 Å. At a charge of +1, with four unpaired electrons and 90% of the atoms' spin on one Fe, it has 6 Se at 2.56 to 2.75 Å, where Y had 6 Se at 2.85 Å.", "Formation energy, not settled: 0.83 eV with the Fermi level in mid-gap (0.95 eV at the valence-band top and −0.79 eV at the conduction-band bottom), under the conditions of growth that favour the defect most, with chemical potentials, counted from the elements at 0 K, of −0.97 eV for Fe and −5.50 eV for Y, in equilibrium with elemental Se, solid Y₂Se₃ from the Materials Project and solid Fe₄Se₅ from our own calculations. Where the energy is below zero, the defect would form until it had moved the Fermi level. These energies put the crystal 12 meV per atom above its competing phases of other formulas, which is within the functional's error, so it is taken as level with them, which narrows the chemical potentials' range or fixes them.", "At a charge of 0 the defect can capture an electron from the conduction-band bottom, which frees 1.71 eV. Its luminescence isn't settled, since its levels aren't, so these numbers are only for information. The atoms then move, by 2.0 amu^½ Å in mass-weighted distance, and give 0.40 eV to phonons, so the emission peaks at 1.32 eV. Of that relaxation, 0.21 eV is the correction for the cell's size, mostly for the ions' polarisation beyond it. The motion and its forces are only those within the cell. By the forces that set off that motion, the phonons' mean energy is 25 meV, and so the Huang–Rhys factor is 16. That makes the band 0.24 eV wide at half its height in the cold, and 0.35 eV at 300 K. The two states' parabolas cross 1.1 eV up, which is the classical barrier to capture without light. Any error in HSE06's gap passes into these energies.", "At a charge of +3 and +1 at least one starting structure didn't settle, or rearranged the whole cell, and is left out. Where Fe has a partly filled d or f shell, its levels are less sure, since r²SCAN misplaces such a shell. That near the conduction-band bottom, and at so high a charge, (−1/−2) may not lie in the gap at all, given the error of the correction for the cell's size. (+1/0) lies inside r²SCAN's own valence band, and is in the gap only if it really stays put while that edge moves to HSE06's."]}, "run_times": {"this_property": ["Our DFT code, r²SCAN single point (24 atoms, 18 k-points): 19 s on 4 vCPUs (AMD EPYC).", "Our DFT code, HSE06 single point with band energies (24 atoms, 18 k-points, bands at 2 k-points): 4.5 min on 16 vCPUs (AMD EPYC).", "Our DFT code, r²SCAN single point with band energies (24 atoms, 36 k-points, bands at 4 k-points): 11 s on 16 vCPUs (AMD EPYC).", "Our DFT code, r²SCAN DFPT Γ-point phonons, permittivity and Born charges with their ground state (24 atoms, 36 k-points, further k-points of its own for the field's response): 3.0 min on 16 vCPUs (AMD EPYC).", "pydefect, finite-size charge corrections, 44 runs: 2 to 3 s each on 4 vCPUs, summing to 1.7 min.", "Its runs, timed or not, include those on the perfect crystal, and any on an element, but not those behind its hull of competing phases."]}}